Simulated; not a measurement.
{"title": "Electromigration: the electrons' wind on Ti as it jumps into a vacancy of Ti5Si3", "method": "Plane-wave PAW DFT, at 570 eV with a Fermi–Dirac smearing of 0.1 eV and no spin–orbit coupling, in a cell of 144 sites at the cold lattice. r²SCAN relaxed this named jump's ends, from shaken starts, and its path, by a nudged elastic band of five images that also tried three routes to the side, and searched its start and top for lower electronic states. Other routes through the crystal weren't searched here. On a spline through that band, and with no further relaxation, 21 images (half of them by symmetry) gave self-consistent Hamiltonians on 4×4×4 k-points, which the program projected on s, p and d orbitals on 2×2×2. The highest energy is that of a parabola through the top three. The wind is from our own script, and not from that program. It sets each Hamiltonian into the infinite crystal, solves for the scattered waves at the Fermi level (broadened by 0.06 eV) to all orders, fills them as a current would with one relaxation time for all, in both spins, and sums their work on the atom and its yielding neighbours. Between images it interpolates the Hamiltonians by a cubic, and takes more points of that wherever the force peaks. PBEsol and RPBE take the same path, scaled to each one's own volume of the crystal, and start from the same spin state. This is a jump in the bulk, whereas atoms in a thin line mostly move along its boundaries and faces.", "our tests": "From cells of 64 sites to ones of 108 or 125, r²SCAN's K changed by 1 to 11% for the own atoms of Al, Cu and Mo, by 9 µΩ·cm (over half of a value near zero) for Rh's, and by 40% for Ni in NiAl. From about 100 sites to twice as many, it changed by 7% for that jump and by 4% for one of Al in CuAl2. Twice as many images changed it by 2% or less for Mn in Cu and Nb in Al3Nb, by 3 and 12 µΩ·cm (17% and nearly all, of values near zero) for Ir in IrAl and Rh in RhSi, and by 6 to 48% for Co in Cu, Rh, Ir, W and Co2Si, whose electronic state seems to switch on the way. A band of 11 images changed it by at most 5% in five crooked jumps, and twice the broadening raised Mo's by 11%. On unrelaxed jumps in PBEsol, a rough second route through the program's own linear response gave the force at the top within about 15% in Cu and Al and 35% in Mo. The single relaxation time is untested, and matters most where electrons and holes nearly cancel.", "lab check": "This method missed its lab check. Against 14 firmly measured effective charges times resistivities, nearly all in noble or simple metals, the main method had the wrong sign in 1 (sodium, whose cold cell distorted), and erred by a factor of 1.7 on average, with a wrong sign counted as tenfold. Against 14 less certain ones it had the wrong sign in 4, and the factor was 3.3. In transition metals its sign was wrong in 3 of 4. Most measurements include the direct force, and laboratories differ severalfold. We found none for Ru, Mo, Rh, Ir, W or a compound.", "host": {"formula": "Ti5Si3", "structure": "Mn5Si3 type", "space group": "P6_3/mcm (193)", "a, b and c in r²SCAN, Å": [7.444, 7.444, 5.115]}, "jump": {"sites": "from the Ti site 6g to another", "length, Å": 3.22, "in units of a, b and c": [-0.25, 0.25, 0.0], "its path, in r²SCAN": "With its copies this jump leads only among a few sites, so it carries no matter by itself."}, "result": {"about": "K is the current's work over the whole jump, divided by the jump's length, the charge e and the current density. It's negative where the atom is pushed along the electrons' flow, towards the anode, and K over the metal's resistivity is the wind's part of this jump's effective charge Z*. The field's direct force isn't in it. An element's measured Z* combines all the jumps that carry it through the crystal, and a solute's also has the flow of vacancies around it.", "the wind's coefficient K, in µΩ·cm, for a current along the jump": {"r²SCAN": 631, "PBEsol": 502, "RPBE": 611}, "K with the Fermi level 0.05 eV lower and higher, in r²SCAN": [710, 580], "direction": "As calculated, with the current along the jump, the wind pushes it against the electrons' flow in each method, and their range is 22% of their mean. K's real sign may be the opposite, since this method often had the wrong sign against the few, uncertain measurements in transition metals. This record's doubts may reach the sign too.", "the size of its mean force at 10 MA/cm², in r²SCAN, eV/µm": 0.63, "the highest energy over the start, with no current, eV": {"r²SCAN": 2.07, "PBEsol": 2.12, "RPBE": 2.0}, "rates": {"about": "The common logarithm of (kT/h) exp(−E/kT), per second, for this jump once the vacancy is there, with the highest energy as E. The prefactor is assumed, so it may be a power of ten or two off. In our tests, larger cells changed such barriers by up to 7%, or by up to about 2.5 powers of ten at 105 °C.", "105 °C": {"r²SCAN": -14.7, "PBEsol": -15.4, "RPBE": -13.8}, "400 °C": {"r²SCAN": -2.4, "PBEsol": -2.7, "RPBE": -1.8}}}, "along the path, in r²SCAN": {"the atom's progress along the jump at each image, Å": [0.0, 0.13, 0.27, 0.42, 0.57, 0.74, 0.91, 1.08, 1.26, 1.43, 1.61, 1.79, 1.97, 2.14, 2.32, 2.48, 2.65, 2.8, 2.95, 3.09, 3.23], "energy at each image, eV": [0.0, 0.07, 0.26, 0.54, 0.86, 1.15, 1.42, 1.67, 1.88, 2.02, 2.07, 2.02, 1.88, 1.67, 1.42, 1.15, 0.86, 0.54, 0.26, 0.07, 0.0], "K in each stretch between images, µΩ·cm": [910, 951, 932, 906, 840, 462, 227, 202, 442, 647, 645, 441, 203, 227, 463, 846, 899, 932, 951, 912], "its nearest atoms in r²SCAN, Å": {"at the start": ["1 Si at 2.56", "1 Si at 2.57", "1 Si at 2.66", "2 Si at 2.77"], "at the top": ["1 Si at 2.47", "1 Ti at 2.61"]}, "its moment at each image, μB": [0.0, 0.0, 0.0, 0.0, 0.4, 0.8, 0.9, 1.0, 0.9, 0.8, 0.8, 0.8, 0.9, 1.0, 0.9, 0.8, 0.4, 0.0, 0.0, 0.0, 0.0], "the whole defect's resistivity, µΩ·cm per at.%": {"by our script, with Ziman's formula, along the jump": {"at the start": 79.7, "at the middle image": 125.0}, "at the start, as a mean over directions": {"by that formula": 68.9, "by the program's own solver, in r²SCAN": 63.7}}}, "doubts": ["Some of these results are doubtful; see the notes after them."], "series": ["The electrons' wind on the host atoms in conductors for wiring"], "structures, in r²SCAN": {"crystal": {"primitive vectors, Å": [[0.0, 0.0, 5.1154], [7.4436, 0.0, 0.0], [-3.7218, 6.4464, 0.0]], "atoms, Å": ["Ti 0 4.2976 2.5577", "Ti 3.7218 2.1488 0", "Ti 3.7218 2.1488 2.5577", "Ti 0 4.2976 0", "Ti 1.8619 0 3.8366", "Ti 0.9309 1.6124 1.2788", "Ti -2.7909 4.8339 1.2788", "Ti -0.9309 1.6124 3.8366", "Ti 2.7909 4.8339 3.8366", "Ti 5.5818 0 1.2788", "Si 4.5266 0 3.8366", "Si 2.2633 3.9202 1.2788", "Si -1.4585 2.5262 1.2788", "Si -2.2633 3.9202 3.8366", "Si 1.4585 2.5262 3.8366", "Si 2.917 0 1.2788"], "supercell, in primitive vectors": [[0, 1, 2], [0, -2, -1], [3, 0, 0]]}, "the jump's two sites, Å": [[1.8619, 0.0, 3.8365], [-0.9309, 1.6124, 3.8365]], "the atom and its nearest at the start, from its first site": ["Ti -0.014 -0.028 0", "Si -0.387 -2.556 0", "Si -0.49 2.497 -0.001", "Si 2.645 0.007 0.001", "Si 1.057 -0.007 2.551", "Si 1.057 -0.007 -2.552", "Ti 1.866 -2.156 -1.276", "Ti 1.866 -2.157 1.277", "Ti 1.827 2.153 -1.273", "Ti 1.827 2.153 1.272", "Ti -0.924 -1.624 -2.557", "Ti -0.924 -1.624 2.557", "Ti -2.762 -1.614 0.001", "Ti -0.942 1.585 -2.589", "Ti -0.943 1.585 2.588", "Ti -3.694 -0.004 -2.587", "Ti -3.694 -0.004 2.589", "Ti 3.719 0.003 -2.556", "Ti 3.719 0.003 2.557"], "the atom and its nearest at the top, from its first site": ["Ti -1.582 0.484 -0.003", "Si -0.348 2.623 0", "Ti -2.887 -1.775 0.001", "Ti -0.925 1.622 -2.706", "Ti -0.926 1.622 2.705", "Si -4.591 0.072 0.001", "Si -0.435 -2.327 0", "Ti -3.681 -0.021 -2.579", "Ti -0.971 -1.586 -2.581", "Ti -0.97 -1.587 2.58", "Ti -3.682 -0.021 2.581", "Si -3.317 2.516 -2.659", "Si 1.046 -0.002 -2.66", "Si 1.045 -0.002 2.659", "Si -3.318 2.517 2.66", "Ti 1.84 2.098 -1.289", "Ti -1.895 4.256 -1.29", "Ti 1.84 2.099 1.29", "Ti -1.895 4.255 1.289", "Si 2.709 -0.006 0.001", "Si -4.153 3.955 0"]}, "notes_on_the_results": {"doubts": ["This crystal has few carriers, and our tests were in good metals, so K may be far off.", "The search found moments, which the wind's runs have, but the path was relaxed without them."]}, "run_times": ["r²SCAN relaxation of the perfect crystal (16 atoms): 30 s on 8 vCPUs (AMD EPYC).", "r²SCAN relaxations and nudged elastic band in the DFT code (143 atoms): 14,617 s on 16 vCPUs (Intel Xeon 6975P-C).", "r²SCAN single points along a jump, with their models in local orbitals, in the DFT code (143 atoms): 11,488 s on 32 vCPUs (AMD EPYC).", "PBEsol stresses of the perfect crystal, for its volume, in the DFT code (16 atoms): 74 s on 8 vCPUs (AMD EPYC).", "PBEsol single points along a jump, with their models in local orbitals, in the DFT code, in which at least one calculation stopped for want of memory (143 atoms): 3,852 s on 32 vCPUs (AMD EPYC).", "PBEsol single points along a jump, with their models in local orbitals, in the DFT code (143 atoms): 623 s on one H100.", "RPBE stresses of the perfect crystal, for its volume, in the DFT code (16 atoms): 69 s on 8 vCPUs (AMD EPYC).", "RPBE single points along a jump, with their models in local orbitals, in the DFT code (143 atoms): 7,705 s on 32 vCPUs (AMD EPYC).", "r²SCAN residual resistivity in the DFT code, in which at least one calculation stopped for want of memory: 227 s on 16 vCPUs (Intel Xeon).", "r²SCAN residual resistivity in the DFT code (143 atoms): 71 s on one H100."]}